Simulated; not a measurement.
{"subject": "A step of wet etching: the Si–Ge bond of SiH₂(GeH₃)–GeH₃, attacked in water by OH⁻, with 3 further water molecules", "context": "The cluster is a free molecule that stands for one site of SiGe, with no lattice to hold it. The etchant is met in TMAH, KOH and ammonia baths. Clusters and etchants are crossed systematically, so this needn't be a workable etch, and one step's rate isn't a film's etch rate.", "cluster_smiles": "[GeH3][SiH2:1][GeH3:2]", "etchant_smiles": "[OH-:3]", "numbered_atoms": "1 is the centre, 2 leaves it, and 3 or an atom like it attacks. Protons on N, O, S and halogens are free to move, so the names are of the starting forms.", "total_charge": -1, "method": {"search": "A learned potential (OrbMol-v2), with a correction for the solvent that we fitted to DFT, searched at random for the complexes, intermediates and saddles, with protons passing directly or by way of the other molecules. It kept only paths on which the named etchant breaks the named bond, though a water may bind the centre too, and which leave the cluster's other bonds whole. So an attack by another of the molecules, on another bond or on a capping group may be faster. Most of that search ran on a quicker network that we taught to copy the potential, which then refined the lowest. All structures are closed shells, so no path by way of radicals, or of the solid's own electrons and holes, was searched.", "structures_and_vibrations": "B3LYP-D4 in PySCF, in a C-PCM continuum of water with SMD's radii (but at least 2 Å for metals), then converged the lowest candidates, followed each saddle downhill to both its ends by relaxations in short steps, and gave the vibrations, by differences of its forces. Its basis is def2-SVP on H to F, and def2-TZVP on heavier atoms without the main groups' f functions, with diffuse functions on N, chalcogens and halogens. Every structure, vibration and energy here is from DFT or beyond. ", "energies": "Final energies are single points by PySCF, in the def2-TZVPD basis with density fitting, in SMD's continuum of water at 25 °C, with SMD18's radii for Br and I and at least 2 Å for each metal. Elements past Kr have def2's scalar-relativistic core potentials, and there is no other relativity, no spin–orbit coupling and no counterpoise correction. The second continuum is C-PCM, with 1.2 times the van der Waals radii (1.32 Å for H, and at least 2.4 Å for metals) and no surface tensions. The values in a vacuum are on the same structures. There most ions with two or more negative charges don't bind their last electrons, which only the basis holds in. CCSD(T) is a composite estimate of its basis limit in a vacuum, with ωB97M-V's solvation energy added: Hartree–Fock in quadruple zeta, MP2's correlation extrapolated from triple and quadruple zeta (both by PySCF), and Psi4's DLPNO-CCSD(T) less its local MP2 in triple zeta, with its normal cut-offs, but for a tight one on pairs and looser ones on triples. The bases are jun-cc-pV(n+d)Z for H, B to F and Al to Cl, cc-pwCVnZ for the d block, and aug-cc-pwCVnZ less its highest diffuse shell for the heavier p block, with core potentials from Cu on. The d block's outer cores and the heavier p block's d shells are correlated, and other cores are frozen. On 14 small reactions of ours, the local approximation was 0.014 eV (0.6% of their mean size) from canonical CCSD(T) on average, and at most 0.04 eV (3%), and bound every complex a little too weakly.", "charges_and_bond_orders": "Charges, Wiberg's bond orders (both in intrinsic atomic orbitals) and frontier levels are ωB97M-V's in SMD. Atoms are numbered by their lines in that point's own structure, and angles are in degrees.", "free_energies": "A free energy adds to each method's energy the zero-point and thermal terms of a rigid rotor and harmonic oscillator, with Grimme's free-rotor entropy for soft modes, at 1 mol/L. Each state is the lowest arrangement that was found for it, with no symmetry number or entropy of conformers, so values are for one bond. Changes of conformer and of hydrogen bonds, the moves of protons away from an intermediate's centre or within the reactants' and products' complexes, and a metal's uptake of water are all taken to be fast.", "barriers_and_rates": "The barrier is the largest rise in free energy along the path, from the separate reactants, their complex, or any intermediate that is reached before that rise's top. B3LYP-D4, with estimated thermal terms, judges which minima off the path are so reached. But where such a minimum seemed deep enough to raise the barrier, and its way in lay within about 30 kJ/mol of that top, ωB97M-V at 25 °C settles it for all methods. Every method's barrier is along the path that is lowest by ωB97M-V, which needn't be its own lowest. Rates are Eyring's, with no tunnelling or recrossing. The continuum is that of pure water at 25 °C at every temperature, which is a rough stand-in for a hot or concentrated bath, and its own entropy is counted in the energy. Bringing molecules together costs a gas's entropy here, so a barrier from the separate reactants probably grows too fast with temperature, by roughly 15 kJ/mol in 100 K, and these rates give no reliable activation energy."}, "known_errors": "These calculations missed their check against measurements, in every method. On 31 measured rates of molecules in water, ωB97M-V's barriers are 13 kJ/mol (17%) off on average, which is over a hundredfold in rate. It orders 49 of 53 clearly different pairs of molecules' rates rightly, but its differences are about as far off as the measured ones are large. Against 19 etch rates of Si, Ge and their compounds, each taken as one site's barrier, it's 27 kJ/mol (30%) off, and orders only 16 of 21 clear pairs rightly, so it doesn't predict selectivities. Its 22 activation energies are 30 kJ/mol (51%) too low on average. No molecule tested an oxidation, fluoride's attack on Si, or any bond of Si or Ge but Si–O, and nothing tested HfO₂, ZrO₂, a low-k film or any III–V compound but AlN. For bonds of Ge, ωB97M-V rightly makes SiGe slower than Si in TMAH, but with a barrier 40 kJ/mol (46%) too high. That of Ge in H₂O₂ is 57 (83%) too high, which wrongly makes it slower than Si there, though it really etches far faster. Water's own path also runs in such a bath, so a barrier above water's doesn't mean that this etchant slows the step. In our own tests, three new searches in place of the one, with an earlier and less thorough way of following them up, moved 102 barriers by 4 kJ/mol (6%) on average, 13 of them by over 10, and by at most 26. Converging and vibrating the structures again in a triple-zeta basis on every atom moved 21 smaller cases' barriers by 1.2 kJ/mol (1.4%) on average, and by at most 4. The forces leave out the grid's response. Adding it, on a finer grid, moved 34 structures' free energies by 0.3 kJ/mol on average (0.4% of a typical barrier), and by at most 3.", "separate_reactants": {"about": "The zero of every level is the cluster alone at 1 mol/L, and the etchant together with its waters at 1 mol/L, each in the continuum.", "cluster": {"centre": "Si2", "centre's_charge": 0.28, "centre's_neighbours": [{"atoms": "Si2–Ge3", "group": "GeH₃, which leaves", "length_ang": 2.39, "bond_order": 1.0, "charge": 0.23}, {"atoms": "Si2–Ge1", "group": "GeH₃", "length_ang": 2.391, "bond_order": 1.0, "charge": 0.23, "angle_from_the_leaving_atom": 111}, {"atoms": "Si2–H7", "group": "H", "length_ang": 1.488, "bond_order": 0.96, "charge": -0.12, "angle_from_the_leaving_atom": 110}, {"atoms": "Si2–H8", "group": "H", "length_ang": 1.488, "bond_order": 0.96, "charge": -0.12, "angle_from_the_leaving_atom": 109}], "highest_filled_eV": -9.557, "lowest_empty_eV": 1.316}, "etchant_with_its_waters": {"molecules": "OH⁻ + 3 H₂O", "highest_filled_eV": -9.85}}, "mechanism": "associative: the centre takes a new group, and the bond breaks afterwards", "lowest_path_found": [{"point": "the reactants' complex", "molecules": "Ge₂SiH₈ + OH⁻ + 3 H₂O", "free_energy_at_25_C_kJ_per_mol": {"ωB97M-V": 29.2, "PBE0-D3(BJ)": 29.3, "r²SCAN-D4": 28.8, "LC-ωPBE-D3(BJ)": 30.1, "CCSD(T)": 31.2, "ωB97M-V in C-PCM": 40.2}, "energy_without_thermal_terms_by_ωB97M-V_kJ_per_mol": -22.1, "centre": "Si2", "centre's_charge": 0.28, "centre's_neighbours": [{"atoms": "Si2–Ge3", "group": "GeH₃, which leaves", "length_ang": 2.389, "bond_order": 1.0, "charge": 0.23}, {"atoms": "Si2–Ge1", "group": "GeH₃", "length_ang": 2.389, "bond_order": 1.0, "charge": 0.23, "angle_from_the_leaving_atom": 112}, {"atoms": "Si2–H11", "group": "H", "length_ang": 1.485, "bond_order": 0.96, "charge": -0.12, "angle_from_the_leaving_atom": 110}, {"atoms": "Si2–H12", "group": "H", "length_ang": 1.49, "bond_order": 0.96, "charge": -0.12, "angle_from_the_leaving_atom": 108}], "imaginary_modes_counted_as_real_per_cm": ["10i"]}, {"point": "saddle 1", "what": "Between the two ends of its descents, Si2–O7 forms.", "unstable_mode_per_cm": "126i", "that_mode_mostly_changes": ["Si2–O7"], "free_energy_at_25_C_kJ_per_mol": {"ωB97M-V": 51.8, "PBE0-D3(BJ)": 55.9, "r²SCAN-D4": 51.5, "LC-ωPBE-D3(BJ)": 58.8, "CCSD(T)": 58.9, "ωB97M-V in C-PCM": 44.1}, "energy_without_thermal_terms_by_ωB97M-V_kJ_per_mol": -16.6, "centre": "Si2", "centre's_charge": 0.37, "centre's_neighbours": [{"atoms": "Si2–Ge3", "group": "GeH₃, which leaves", "length_ang": 2.386, "bond_order": 0.98, "charge": 0.21}, {"atoms": "Si2–Ge1", "group": "GeH₃", "length_ang": 2.385, "bond_order": 0.98, "charge": 0.22, "angle_from_the_leaving_atom": 116}, {"atoms": "Si2–O7", "group": "OH", "length_ang": 2.336, "bond_order": 0.17, "charge": -0.91, "hydrogen_bonds_accepted": 2, "angle_from_the_leaving_atom": 82}, {"atoms": "Si2–H11", "group": "H", "length_ang": 1.485, "bond_order": 0.94, "charge": -0.14, "angle_from_the_leaving_atom": 119}, {"atoms": "Si2–H12", "group": "H", "length_ang": 1.529, "bond_order": 0.85, "charge": -0.23, "angle_from_the_leaving_atom": 98}]}, {"point": "intermediate 1", "what": "an adduct", "molecules": "Ge₂SiH₉O⁻ + 3 H₂O", "free_energy_at_25_C_kJ_per_mol": {"ωB97M-V": 23.6, "PBE0-D3(BJ)": 28.8, "r²SCAN-D4": 25.9, "LC-ωPBE-D3(BJ)": 39.5, "CCSD(T)": 25.6, "ωB97M-V in C-PCM": 13.6}, "energy_without_thermal_terms_by_ωB97M-V_kJ_per_mol": -40.2, "centre": "Si2", "centre's_charge": 0.65, "centre's_neighbours": [{"atoms": "Si2–Ge3", "group": "GeH₃, which leaves", "length_ang": 2.681, "bond_order": 0.61, "charge": -0.09}, {"atoms": "Si2–Ge1", "group": "GeH₃", "length_ang": 2.39, "bond_order": 0.95, "charge": 0.16, "angle_from_the_leaving_atom": 87}, {"atoms": "Si2–O4", "group": "OH", "length_ang": 1.817, "bond_order": 0.45, "charge": -0.88, "hydrogen_bonds_accepted": 2, "angle_from_the_leaving_atom": 179}, {"atoms": "Si2–H11", "group": "H", "length_ang": 1.49, "bond_order": 0.9, "charge": -0.17, "angle_from_the_leaving_atom": 85}, {"atoms": "Si2–H12", "group": "H", "length_ang": 1.49, "bond_order": 0.9, "charge": -0.17, "angle_from_the_leaving_atom": 85}]}, {"point": "held point 1", "what": "No lower saddle was found for this part, in which Si2–Ge3 breaks. In its place this is the structure relaxed with Si2–Ge3 held apart, from which DFT falls to the bonded side when it's let go.", "force_left_on_that_bond_eV_per_ang": 0.1, "free_energy_at_25_C_kJ_per_mol": {"ωB97M-V": 23.4, "PBE0-D3(BJ)": 40.8, "r²SCAN-D4": 36.3, "LC-ωPBE-D3(BJ)": 50.3, "CCSD(T)": 28.6, "ωB97M-V in C-PCM": 20.3}, "energy_without_thermal_terms_by_ωB97M-V_kJ_per_mol": -33.3, "note": "By ωB97M-V, with the thermal terms, it lies under a neighbouring minimum, and so is no barrier from that side.", "centre": "Si2", "centre's_charge": 0.85, "centre's_neighbours": [{"atoms": "Si2–Ge3", "group": "GeH₃, which leaves", "length_ang": 3.907, "bond_order": 0.08, "charge": -0.45}, {"atoms": "Si2–Ge1", "group": "GeH₃", "length_ang": 2.389, "bond_order": 0.98, "charge": 0.2, "angle_from_the_leaving_atom": 70}, {"atoms": "Si2–O7", "group": "OH", "length_ang": 1.695, "bond_order": 0.69, "charge": -0.86, "hydrogen_bonds_accepted": 2, "angle_from_the_leaving_atom": 175}, {"atoms": "Si2–H11", "group": "H", "length_ang": 1.483, "bond_order": 0.92, "charge": -0.16, "angle_from_the_leaving_atom": 76}, {"atoms": "Si2–H12", "group": "H", "length_ang": 1.483, "bond_order": 0.92, "charge": -0.16, "angle_from_the_leaving_atom": 72}]}, {"point": "intermediate 2", "what": "an intermediate with the bond broken and a new group on the centre", "molecules": "GeSiH₆O + GeH₃⁻ + 3 H₂O", "free_energy_at_25_C_kJ_per_mol": {"ωB97M-V": 12.6, "PBE0-D3(BJ)": 24.5, "r²SCAN-D4": 18.3, "LC-ωPBE-D3(BJ)": 38.1, "CCSD(T)": 17.3, "ωB97M-V in C-PCM": 5.3}, "energy_without_thermal_terms_by_ωB97M-V_kJ_per_mol": -52.3, "centre": "Si2", "centre's_charge": 0.89, "centre's_neighbours": [{"atoms": "Si2–Ge3", "group": "GeH₃, which leaves", "length_ang": 4.155, "bond_order": 0, "charge": -0.42}, {"atoms": "Si2–Ge1", "group": "GeH₃", "length_ang": 2.395, "bond_order": 0.95, "charge": 0.16, "angle_from_the_leaving_atom": 79}, {"atoms": "Si2–O4", "group": "OH", "length_ang": 1.663, "bond_order": 0.75, "charge": -0.91, "hydrogen_bonds_accepted": 1, "angle_from_the_leaving_atom": 90}, {"atoms": "Si2–H11", "group": "H", "length_ang": 1.486, "bond_order": 0.91, "charge": -0.17, "angle_from_the_leaving_atom": 50}, {"atoms": "Si2–H12", "group": "H", "length_ang": 1.485, "bond_order": 0.93, "charge": -0.15, "angle_from_the_leaving_atom": 157}]}, {"point": "saddle 2", "what": "Between the two ends of its descents, H16 moves from O7 to Ge3.", "unstable_mode_per_cm": "1321i", "that_mode_mostly_changes": ["O7–H16", "Ge3–H16"], "free_energy_at_25_C_kJ_per_mol": {"ωB97M-V": 23.4, "PBE0-D3(BJ)": 27.3, "r²SCAN-D4": 13.7, "LC-ωPBE-D3(BJ)": 40.4, "CCSD(T)": 26.0, "ωB97M-V in C-PCM": 14.9}, "energy_without_thermal_terms_by_ωB97M-V_kJ_per_mol": -25.1, "centre": "Si2", "centre's_charge": 0.88, "centre's_neighbours": [{"atoms": "Si2–Ge3", "group": "GeH₃, which leaves", "length_ang": 4.142, "bond_order": 0, "charge": -0.1}, {"atoms": "Si2–Ge1", "group": "GeH₃", "length_ang": 2.394, "bond_order": 0.96, "charge": 0.17, "angle_from_the_leaving_atom": 142}, {"atoms": "Si2–O7", "group": "OH", "length_ang": 1.639, "bond_order": 0.82, "charge": -0.95, "hydrogen_bonds_accepted": 2, "angle_from_the_leaving_atom": 41}, {"atoms": "Si2–H11", "group": "H", "length_ang": 1.493, "bond_order": 0.89, "charge": -0.19, "angle_from_the_leaving_atom": 107}, {"atoms": "Si2–H12", "group": "H", "length_ang": 1.493, "bond_order": 0.9, "charge": -0.18, "angle_from_the_leaving_atom": 75}], "other_changing_bonds": [{"atoms": "Ge3–H16", "length_ang": 1.83, "bond_order": 0.56}, {"atoms": "O7–H16", "length_ang": 1.259, "bond_order": 0.37}]}, {"point": "the products' complex", "molecules": "GeSiH₅O⁻ + GeH₄ + 3 H₂O", "free_energy_at_25_C_kJ_per_mol": {"ωB97M-V": -60.1, "PBE0-D3(BJ)": -42.7, "r²SCAN-D4": -54.1, "LC-ωPBE-D3(BJ)": -50.9, "CCSD(T)": -58.7, "ωB97M-V in C-PCM": -57.4}, "energy_without_thermal_terms_by_ωB97M-V_kJ_per_mol": -107.5, "centre": "Si2", "centre's_charge": 0.91, "centre's_neighbours": [{"atoms": "Si2–Ge3", "group": "GeH₄, which leaves", "length_ang": 4.444, "bond_order": 0, "charge": 0.39}, {"atoms": "Si2–Ge1", "group": "GeH₃", "length_ang": 2.403, "bond_order": 0.92, "charge": 0.13}, {"atoms": "Si2–O7", "group": "O", "length_ang": 1.612, "bond_order": 0.91, "charge": -1.03, "hydrogen_bonds_accepted": 3}, {"atoms": "Si2–H11", "group": "H", "length_ang": 1.497, "bond_order": 0.88, "charge": -0.2}, {"atoms": "Si2–H12", "group": "H", "length_ang": 1.499, "bond_order": 0.88, "charge": -0.2}]}], "barrier": {"at_25_C_kJ_per_mol": {"ωB97M-V": 51.8, "PBE0-D3(BJ)": 55.9, "r²SCAN-D4": 51.5, "LC-ωPBE-D3(BJ)": 58.8, "CCSD(T)": 58.9, "ωB97M-V in C-PCM": 44.1}, "range_over_the_methods_kJ_per_mol": 14.8, "that_range_as_percent_of_ωB97M-V's_barrier": 29, "by_ωB97M-V_it_runs": "from the separate reactants to saddle 1", "its_parts_by_ωB97M-V_kJ_per_mol": {"energy_in_a_vacuum": -85.9, "the_continuum": 69.3, "zero_point_energy": 12.3, "thermal_enthalpy": -3.1, "minus_T_times_entropy": 59.2}, "the_same_rise_by_the_structures'_B3LYP-D4_kJ_per_mol": 64.2}, "rates": [{"celsius": 25, "barrier_by_ωB97M-V_kJ_per_mol": 51.8, "log10_of_the_rate_per_second_with_1_mol_per_L_of_etchant": {"ωB97M-V": 3.7, "PBE0-D3(BJ)": 3.0, "r²SCAN-D4": 3.8, "LC-ωPBE-D3(BJ)": 2.5, "CCSD(T)": 2.5, "ωB97M-V in C-PCM": 5.1}, "log10_of_the_dilute_rate_constant_from_the_separate_reactants_by_ωB97M-V_L_per_mol_s": 3.7}, {"celsius": 80, "barrier_by_ωB97M-V_kJ_per_mol": 62.4, "log10_of_the_rate_per_second_with_1_mol_per_L_of_etchant": {"ωB97M-V": 3.6, "PBE0-D3(BJ)": 3.0, "r²SCAN-D4": 3.7, "LC-ωPBE-D3(BJ)": 2.6, "CCSD(T)": 2.6, "ωB97M-V in C-PCM": 4.8}}], "another_path": {"mechanism": "direct: no adduct of the new group was found to lie on the path", "points": ["the reactants' complex", {"point": "saddle 3", "what": "Between the two ends of its descents, Si2–O5 forms, Si2–Ge3 breaks and H18 moves from O5 to O6.", "unstable_mode_per_cm": "808i", "that_mode_mostly_changes": ["O6–H18", "O5–H18"], "free_energy_at_25_C_kJ_per_mol": {"ωB97M-V": 60.9, "PBE0-D3(BJ)": 61.3, "r²SCAN-D4": 56.8, "LC-ωPBE-D3(BJ)": 65.6, "CCSD(T)": 68.5, "ωB97M-V in C-PCM": 58.6}, "energy_without_thermal_terms_by_ωB97M-V_kJ_per_mol": 8.6, "centre": "Si2", "centre's_charge": 0.43, "centre's_neighbours": [{"atoms": "Si2–Ge3", "group": "GeH₃, which leaves", "length_ang": 2.458, "bond_order": 0.87, "charge": 0.1}, {"atoms": "Si2–Ge1", "group": "GeH₃", "length_ang": 2.388, "bond_order": 0.98, "charge": 0.2, "angle_from_the_leaving_atom": 97}, {"atoms": "Si2–O5", "group": "OH₂", "length_ang": 2.32, "bond_order": 0.18, "charge": -0.88, "hydrogen_bonds_accepted": 0, "angle_from_the_leaving_atom": 175}, {"atoms": "Si2–H11", "group": "H", "length_ang": 1.48, "bond_order": 0.93, "charge": -0.14, "angle_from_the_leaving_atom": 98}, {"atoms": "Si2–H12", "group": "H", "length_ang": 1.482, "bond_order": 0.94, "charge": -0.14, "angle_from_the_leaving_atom": 98}], "other_changing_bonds": [{"atoms": "O5–H18", "length_ang": 1.192, "bond_order": 0.45}, {"atoms": "O6–H18", "length_ang": 1.236, "bond_order": 0.41}]}, "intermediate 2", "saddle 2", "the products' complex"], "barrier_at_25_C_kJ_per_mol": {"ωB97M-V": 60.9, "PBE0-D3(BJ)": 61.3, "r²SCAN-D4": 56.8, "LC-ωPBE-D3(BJ)": 65.6, "CCSD(T)": 68.5, "ωB97M-V in C-PCM": 58.6}}, "net_reaction": {"about": "That bond's reaction with the neutral reagent, between separate molecules in the continuum with no explicit water, each at 1 mol/L but for water, which is pure. Against eight measured equilibria, ωB97M-V's net reactions are 28 kJ/mol (109%) too favourable for the four in which HF replaces a borate's OH, and 6 (47%) off on average for the rest.", "smiles": "O + [GeH3][SiH2][GeH3] >> O[SiH2][GeH3] + [GeH4]", "free_energy_at_25_C_kJ_per_mol": {"ωB97M-V": -59.7, "PBE0-D3(BJ)": -43.1, "r²SCAN-D4": -55.2, "LC-ωPBE-D3(BJ)": -50.8, "CCSD(T)": -54.7, "ωB97M-V in C-PCM": -63.8}, "energy_without_thermal_terms_by_ωB97M-V_kJ_per_mol": -42.2}, "starts_in_the_search": 9221, "series": ["Si–GeH₃, with H or GeH₃ on the centre, in which what changes is the number of GeH₃ groups on the centre", "Si(GeH₃)–GeH₃, with H or OH on the centre, in which what changes is the number of OH groups on the centre", "Si(GeH₃)–GeH₃, with H or F on the centre, in which what changes is the number of F groups on the centre", "MH₂ with two M′H₃ groups, one of which leaves, in which what changes is the elements M and M′", "SiH₂(GeH₃)–GeH₃ with each etchant"], "structures_ang": {"the separate cluster": ["Ge -1.961 -0.333 0.190", "Si 0.163 0.576 0.803", "Ge 1.845 -0.081 -0.761", "H -2.370 0.162 -1.212", "H -1.897 -1.874 0.157", "H -3.062 0.081 1.189", "H 0.534 0.108 2.167", "H 0.075 2.062 0.844", "H 1.973 -1.617 -0.805", "H 3.225 0.506 -0.394", "H 1.476 0.410 -2.177"], "the reactants' complex": ["Ge 1.183 -1.578 1.807", "Si -0.870 -1.658 0.589", "Ge -2.397 0.028 1.319", "O -1.819 1.219 -2.260", "O 0.784 1.165 -2.083", "O 1.035 2.268 0.281", "O 2.492 -0.769 -1.671", "H 1.936 -0.252 1.570", "H 2.123 -2.731 1.394", "H 0.909 -1.701 3.321", "H -0.611 -1.527 -0.867", "H -1.494 -2.990 0.820", "H -1.860 1.441 1.021", "H -2.625 -0.090 2.841", "H -3.764 -0.125 0.618", "H -2.113 1.604 -1.421", "H 1.159 1.779 -2.732", "H -0.804 1.205 -2.195", "H 1.164 1.518 0.881", "H 0.944 1.845 -0.638", "H 1.833 -0.012 -1.835", "H 2.794 -0.639 -0.761"], "saddle 1": ["Ge 2.285 -0.159 -1.836", "Si 0.379 -1.493 -1.312", "Ge -0.007 -1.887 1.010", "O -1.599 2.013 2.475", "O 0.670 2.232 0.852", "O -2.779 0.465 0.448", "O -0.499 0.607 -0.786", "H 3.450 -0.965 -2.472", "H 1.953 0.985 -2.823", "H 2.865 0.510 -0.567", "H -0.785 -1.451 -2.233", "H 0.910 -2.876 -1.689", "H -1.483 -2.251 1.307", "H 0.840 -3.082 1.519", "H 0.341 -0.681 1.908", "H -2.107 1.453 1.844", "H 1.475 1.786 1.153", "H -0.740 2.136 2.011", "H -1.898 0.491 -0.071", "H -2.874 -0.458 0.726", "H -0.650 1.039 -1.639", "H 0.251 1.587 0.175"], "intermediate 1": ["Ge -0.547 -1.391 -0.607", "Si 1.081 0.347 -0.820", "Ge 2.049 -0.986 -2.934", "O 0.444 1.270 0.610", "O 0.241 -0.091 2.958", "O -2.461 0.718 3.136", "O -2.198 1.918 0.591", "H -1.365 -1.514 -1.916", "H 0.159 -2.756 -0.416", "H -1.577 -1.262 0.547", "H 0.879 1.460 -1.789", "H 2.450 0.175 -0.259", "H 1.175 -1.207 -4.235", "H 3.294 -0.260 -3.590", "H 2.655 -2.439 -2.785", "H -2.490 1.154 2.255", "H 0.291 -1.030 2.727", "H 0.356 0.386 2.093", "H 0.940 2.085 0.791", "H -1.541 0.374 3.176", "H -1.231 1.693 0.553", "H -2.606 1.357 -0.086"], "held point 1": ["Ge 0.935 -0.404 -0.855", "Si 0.035 1.470 0.321", "Ge 2.756 2.695 -2.200", "O -1.971 -3.246 0.947", "O -3.128 -0.835 0.013", "O -0.640 -1.574 2.680", "O -1.170 0.820 1.320", "H 0.873 -0.198 -2.380", "H 2.402 -0.655 -0.456", "H 0.130 -1.679 -0.517", "H 1.031 2.145 1.187", "H -0.597 2.469 -0.574", "H 3.725 3.909 -2.622", "H 1.985 2.687 -3.611", "H 3.803 1.563 -2.654", "H -1.426 -2.720 1.583", "H -2.502 -0.222 0.447", "H -2.792 -1.722 0.271", "H -0.798 -0.712 2.235", "H 0.324 -1.681 2.680", "H -1.633 1.429 1.918", "H -1.343 -3.538 0.269"], "intermediate 2": ["Ge 0.316 -1.551 1.492", "Si -1.583 -0.124 1.185", "Ge 1.507 2.653 1.231", "O -1.847 0.210 -0.423", "O 0.154 1.437 -1.648", "O -1.401 -2.000 -2.068", "O 1.199 -1.070 -2.311", "H 1.572 -1.015 0.779", "H 0.025 -2.961 0.931", "H 0.649 -1.705 2.992", "H -1.424 1.129 1.968", "H -2.806 -0.823 1.656", "H 2.865 3.439 1.571", "H 0.580 3.648 2.082", "H 1.674 1.602 2.429", "H -1.126 0.731 -0.895", "H 0.655 1.824 -0.879", "H 0.648 0.619 -1.895", "H -1.711 -1.236 -1.531", "H -1.905 -1.950 -2.895", "H 0.304 -1.483 -2.261", "H 1.654 -1.376 -1.511"], "saddle 2": ["Ge 2.573 0.312 -1.145", "Si 1.033 1.407 0.325", "Ge -3.018 1.919 1.023", "O 0.788 -3.199 -0.454", "O 0.083 -1.827 1.963", "O -0.885 -1.263 -1.449", "O -0.321 0.502 0.517", "H 3.839 1.168 -1.388", "H 1.942 0.028 -2.527", "H 3.047 -1.044 -0.574", "H 1.726 1.658 1.623", "H 0.701 2.746 -0.246", "H -3.889 2.300 -0.233", "H -3.011 3.301 1.778", "H -4.094 1.148 1.877", "H -1.411 1.093 0.735", "H 0.212 -2.531 -0.904", "H 0.364 -2.408 1.226", "H -0.705 -0.573 -0.755", "H -0.097 -0.969 1.510", "H 1.691 -2.893 -0.627", "H -0.566 -0.873 -2.276"], "the products' complex": ["Ge 0.923 2.626 0.520", "Si -0.015 0.729 1.658", "Ge 2.179 -1.195 -1.694", "O -0.737 -2.773 0.560", "O -1.373 0.591 -1.795", "O -3.581 -0.278 1.296", "O -0.994 -0.143 0.720", "H 1.760 2.250 -0.725", "H -0.164 3.614 0.029", "H 1.861 3.444 1.446", "H 1.134 -0.062 2.201", "H -0.716 1.284 2.861", "H 3.577 -1.567 -2.221", "H 1.631 -0.009 -2.507", "H 1.238 -2.402 -1.859", "H 2.272 -0.808 -0.211", "H -0.809 -1.774 0.617", "H -1.206 0.311 -0.847", "H -3.804 -1.216 1.211", "H -0.505 0.535 -2.221", "H -0.072 -2.929 -0.127", "H -2.602 -0.230 1.088"], "saddle 3": ["Ge -1.777 -0.253 -0.340", "Si 0.339 -1.333 -0.579", "Ge 0.754 -0.703 -2.918", "O 1.386 2.588 -0.652", "O 0.149 -1.977 1.642", "O 0.616 0.010 2.954", "O 0.015 2.210 1.690", "H -2.297 -0.128 1.108", "H -2.837 -1.046 -1.143", "H -1.741 1.167 -0.951", "H 1.549 -0.724 0.019", "H 0.323 -2.805 -0.755", "H 0.867 0.836 -3.151", "H 2.073 -1.271 -3.524", "H -0.349 -1.149 -3.923", "H 1.013 2.013 -1.338", "H -0.742 -2.292 1.852", "H 0.343 -1.013 2.316", "H 0.217 1.349 2.192", "H 0.176 -0.058 3.814", "H -0.939 2.186 1.522", "H 0.863 2.393 0.165"]}, "run_times": ["search by a learned potential (OrbMol-v2) plus a model of solvation, 3 runs (11 to 22 atoms): 15 to 1,451 s each on 16 vCPUs (AMD EPYC, Intel Xeon).", "convergence of saddles, with the descents to their ends, by B3LYP-D4 in C-PCM water, in PySCF, 4 runs (22 atoms): 447 to 707 s each on 8 vCPUs (AMD EPYC).", "relaxation of the lowest candidates by B3LYP-D4 in C-PCM water, in PySCF, 4 runs (22 atoms): 312 to 644 s each on 8 vCPUs (AMD EPYC).", "vibrations by B3LYP-D4 in C-PCM water, in PySCF, 8 runs (22 atoms): 368 to 506 s each on 16 vCPUs (AMD EPYC, Intel Xeon).", "relaxation of the lowest candidates by B3LYP-D4 in C-PCM water, in PySCF, 5 runs (3 to 11 atoms): 17 to 108 s each on 4 vCPUs (AMD EPYC).", "vibrations by B3LYP-D4 in C-PCM water, in PySCF, 5 runs (3 to 11 atoms): 7 to 201 s each on 4 vCPUs (AMD EPYC).", "search by a learned potential (OrbMol-v2) plus a model of solvation, 3 runs (3 to 9 atoms): 10 to 30 s each on 4 vCPUs (AMD EPYC).", "def2-TZVPD single points in PySCF, in four functionals in SMD water, and in ωB97M-V also in C-PCM and a vacuum, 13 runs (3 to 22 atoms): 18 to 511 s each on 4 vCPUs (AMD EPYC, Intel Xeon)."]}